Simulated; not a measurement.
{"subject": "Diffusion of one Si adatom on Ta(110)", "series": ["Adatoms on Ta(110), in which the adatom changes", "Si adatoms on metals' bcc (110) faces, in which the substrate's metal changes"], "substrate": "The cell has Ta₆₄ and one adatom, in 11.41 × 11.41 Å at 109°, and is 22.5 Å high. It was cut from the bcc crystal (a = 3.294 Å in r²SCAN+rVV10), with close-packed rows along x, and its lowest 32 atoms are held. The clean slab was relaxed in each semilocal method, also from one random shake, which found nothing lower by over 0.02 eV. No other reconstruction was tried, whatever the real face does.", "method": {"r²SCAN+rVV10": "Plane-wave PAW in the DFT code, with a cutoff of 450 eV (the middle of a smooth one), 3 × 3 k-points centred on Γ, Gaussian smearing of 0.15 eV extrapolated to zero, and a dipole correction. Sites and saddles were run without spin, unless a test of each found a lower magnetic state. Each site and saddle is converged to 0.03 eV/Å on DFT's own forces, and each saddle's DFT curvature along its path is negative or nearly zero, unless a doubt says otherwise. Forces had an SCF tolerance of 1e-6 eV an atom, which is looser than the default. Each energy had the default, and the program's search for lower electronic states.", "PBEsol": "Converged in the same way at its own lattice constant (-0.4%), with a cutoff of 420 eV. Its points began at r²SCAN+rVV10's, and it had no search of its own for other sites or paths.", "RPBE": "Converged in the same way at its own lattice constant (+1.4%), with a cutoff of 420 eV. Its points began at r²SCAN+rVV10's, and it had no search of its own for other sites or paths.", "search": "The learned potential PET-MAD-S v1.6.0, corrected to this case's 11 r²SCAN+rVV10 points, proposed the structures. From 6 unlike places it found 1 site and traced 2 paths between sites, and 1 exchange with one surface atom, of which DFT followed the lowest if it came within about 0.6 eV of the hops. Every energy here is DFT's, but which sites a saddle joins, and the stability of each point in other directions, rest on that corrected potential. An exchange that DFT didn't follow can still end far below the adatom's lowest site.", "left_out": "The energies have no zero-point or thermal part, and no spin–orbit coupling. The cell is neutral, and the surface has no defects but those named."}, "known_errors": ["Against 87 measured barriers on flat faces, mostly of metals, r²SCAN+rVV10's median error is 26% (0.08 eV), more often too high than too low, which misses our mark of 20%. Between cases that share an adatom or a substrate and differ by over 0.1 eV, it has the right order in 169 of 186 pairs, with a mean error of 47% of the mean difference. The measurements have errors too, and those of different laboratories sometimes differ severalfold. On the 67 that all three have, the median errors are 25% in r²SCAN+rVV10, 26% in PBEsol and 19% in RPBE.", "Against 26 measured adsorption energies of metal atoms, nearly all on metals, r²SCAN+rVV10's median error is 26% (0.53 eV; always guessing the measured median gives 15%), and it binds too strongly in 21. That misses our mark of 10%.", "A harder search from other starts, begun on another potential, was made for 24 random cases of this sort. It changed none of 31 barriers by over 0.03 eV, and 2 more had a value in only one of the searches. Rearranged structures are only met by chance, and it met one over 0.1 eV below the usual search's lowest in 1 of those cases. In one its lowest site was 1.6 eV (20%) higher.", "In 15 random cases on flat metals, two more layers with a finer k-mesh and more vacuum changed barriers by a mean of 0.01 eV (2% of their mean size) and at most 0.03 eV, and adsorption energies by a mean of 0.04 eV (1% or less of their mean size) and at most 0.14 eV. In 1 case the larger cell gave no barrier. In one more the two cells' lowest sites were unlike structures, 2.8 eV apart.", "In 11 random cases on flat metals, a wider cell changed barriers by a mean of 0.01 eV (3% of their mean size) and at most 0.07 eV, and adsorption energies by a mean of 0.04 eV (1% of their mean size) and at most 0.11 eV. In one more the two cells' lowest sites were unlike structures, 1.1 eV apart."], "meanings": "An adsorption energy is from the clean slab and the free atom, and is negative where the atom binds. A barrier for hopping is the highest saddle on the lowest route that was found from the adatom's lowest site to a copy of it, less that site's energy. A structure counts as rearranged, and not as a site, if an atom of the slab has left its place, or if the adatom lies over 2 Å below where it would touch the slab from above (by covalent radii).", "energies_eV": {"barrier for hopping, in the easiest direction": {"r²SCAN+rVV10": 0.797, "PBEsol": 0.766, "RPBE": 0.751}, "adsorption energy": {"r²SCAN+rVV10": -5.776, "PBEsol": -5.771, "RPBE": -5.072}}, "agreement_between_methods": ["The barrier for hopping spans 0.046 eV among these 3 methods, or 6% of their mean size.", "The adsorption energy spans 0.704 eV among these 3 methods, or 13% of their mean size.", "They agree on the sign of each energy that more than one of them gives."], "rates_per_second": {"about": "At 25, 100, 250 and 400 °C, for crossing one copy of that saddle from the site that its barrier counts from, by transition-state theory with no tunnelling or recrossing. Every method takes r²SCAN+rVV10's prefactors, which treat the adatom alone, on a held slab, as a quantum harmonic oscillator. The prefactors haven't been checked against measurements, and an error of 0.1 eV in a barrier changes a rate 49-fold at 25 °C and 5.6-fold at 400 °C.", "hopping, in the easiest direction": {"prefactor": "7.5e12, 7.3e12, 7.1e12, 7.1e12 (from vibrations of 5.9, 9.2 and 10.0 THz at the site, and 8.1 and 9.5 THz across the saddle)", "r²SCAN+rVV10": "2.5e-1, 1.3e2, 1.5e5, 7.6e6", "PBEsol": "8.4e-1, 3.3e2, 3.0e5, 1.3e7", "RPBE": "1.5e0, 5.2e2, 4.2e5, 1.7e7", "fastest_over_slowest": "6, 4.2, 2.8, 2.2"}}, "routes_in_r²SCAN+rVV10": {"barrier for hopping, in the easiest direction": "Routes of this height span the whole plane. On the corrected potential one of them has 1 move, of 2.9 Å, and advances by (-2.9, 0.0) Å."}, "sites_and_saddles_in_r²SCAN+rVV10": {"lowest site": {"place": "a long bridge (the lattice's own site)", "nearest_neighbours_A": "2 Ta at 2.46, 2 Ta at 2.73", "height_over_the_clean_slab's_outermost_atom_A": 1.54, "most_displaced_atom_of_the_slab": "Ta, by 0.26 Å", "adatom's_Bader_charge_e": -0.86, "adatom's_Hirshfeld_moment_muB": 0.0, "change_in_the_work_function_eV": -0.04, "atoms_around_the_adatom_A": "Si 0.00 0.00 0.00; Ta -1.10 -1.55 -1.56; Ta 1.10 1.55 -1.56; Ta -1.90 1.34 -1.43; Ta 1.90 -1.34 -1.43; Ta 0.00 0.00 -3.74"}, "saddle of the hop": {"energy_over_the_lowest_site_eV": 0.797, "place": "a short bridge", "nearest_neighbours_A": "2 Ta at 2.46", "height_over_the_clean_slab's_outermost_atom_A": 1.79, "most_displaced_atom_of_the_slab": "Ta, by 0.22 Å", "adatom's_Bader_charge_e": -0.7, "adatom's_Hirshfeld_moment_muB": 0.0, "change_in_the_work_function_eV": -0.05, "adatom's_rough_share_of_the_motion_along_the_path": 0.93, "atoms_around_the_adatom_A": "Si 0.00 0.00 0.00; Ta 0.55 -1.54 -1.84; Ta -0.56 1.54 -1.84; Ta 2.27 1.27 -1.66; Ta -2.27 -1.27 -1.66; Ta 3.39 -1.36 -1.77; Ta -3.39 1.36 -1.77"}}, "clean_surface": {"work_function_eV": {"r²SCAN+rVV10": 4.99, "PBEsol": 4.88, "RPBE": 4.65}, "top_layer's_d_band_centre_from_the_Fermi_level_eV": {"r²SCAN+rVV10": {"Ta": 1.23}}}, "free_atom": {"moment_muB": {"r²SCAN+rVV10": 2.0, "PBEsol": 2.0, "RPBE": 2.0}}, "run_times": ["r²SCAN+rVV10 relaxation of a bulk metal in the DFT code (1 atoms): 12 s on 8 vCPUs (AMD EPYC).", "r²SCAN+rVV10 relaxation of a clean slab (64 atoms): 846 s on 16 vCPUs (AMD EPYC).", "search for sites and paths on the learned potential PET-MAD-S v1.6.0 (65 atoms): 139 s on 8 vCPUs (AMD EPYC).", "r²SCAN+rVV10 single points that steer the search in the DFT code (65 atoms): 545 s on 16 vCPUs (Intel Xeon).", "search for sites and paths on the learned potential PET-MAD-S v1.6.0, corrected to the DFT points so far, 2 runs (65 atoms): 157 to 223 s each on 8 vCPUs (AMD EPYC).", "r²SCAN+rVV10 points that settle a minimum, and its search for lower states, in the DFT code (65 atoms): 3,852 s on 16 vCPUs (Intel Xeon).", "r²SCAN+rVV10 points that settle a saddle, and its search for lower states, in the DFT code (65 atoms): 1,522 s on 16 vCPUs (AMD EPYC).", "r²SCAN+rVV10 single point of a clean slab, with the search for lower states, in the DFT code (64 atoms): 767 s on 16 vCPUs (AMD EPYC).", "r²SCAN+rVV10 states of a free atom in the DFT code (1 atoms): 172 s on 8 vCPUs (AMD EPYC).", "r²SCAN+rVV10 single points for the adatom's vibrations in the DFT code, 2 runs (65 atoms): 362 to 424 s each on 16 vCPUs (AMD EPYC).", "PBEsol relaxation of a bulk metal in the DFT code (1 atoms): 8 s on 8 vCPUs (AMD EPYC).", "PBEsol relaxation of a clean slab, 2 runs (64 atoms): 30 to 420 s each on 16 vCPUs (AMD EPYC).", "PBEsol single point of a clean slab, with the search for lower states, in the DFT code (64 atoms): 391 s on 16 vCPUs (AMD EPYC).", "PBEsol states of a free atom in the DFT code (1 atoms): 39 s on 8 vCPUs (AMD EPYC).", "PBEsol points that settle a minimum, and its search for lower states, in the DFT code (65 atoms): 805 s on 16 vCPUs (AMD EPYC 9755).", "PBEsol points that settle a saddle, and its search for lower states, in the DFT code (65 atoms): 613 s on 16 vCPUs (AMD EPYC).", "RPBE relaxation of a bulk metal in the DFT code (1 atoms): 9 s on 8 vCPUs (AMD EPYC).", "RPBE relaxation of a clean slab, 2 runs (64 atoms): 38 to 529 s each on 16 vCPUs (AMD EPYC).", "RPBE single point of a clean slab, with the search for lower states, in the DFT code (64 atoms): 413 s on 16 vCPUs (AMD EPYC).", "RPBE states of a free atom in the DFT code (1 atoms): 31 s on 8 vCPUs (AMD EPYC).", "RPBE points that settle a minimum, and its search for lower states, in the DFT code (65 atoms): 1,829 s on 16 vCPUs (Intel Xeon).", "RPBE points that settle a saddle, and its search for lower states, in the DFT code (65 atoms): 1,716 s on 16 vCPUs (Intel Xeon)."]}